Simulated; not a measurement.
{"what": "The passage of one Pt atom through monolayer 1H-MoTe₂ with one Mo vacancy.", "series": ["Metals through monolayer 1H-MoTe₂ with one Mo vacancy (the metal changes)", "Pt through openings in monolayer 1H-MoTe₂ (the opening changes)", "Pt through sheets with one metal vacancy (the sheet changes)"], "method": "Plane-wave PAW DFT in our DFT code, with a smooth cutoff about 570 eV, Gaussian smearing of 0.01 eV, a dipole correction and a search for lower electronic states at each minimum and top. Structures, and every value that names no other method, are from r²SCAN+rVV10 on Γ alone, at its own lattice constant. The values of HSE06+rVV10, rev-vdW-DF2, RPBE are single points at those structures, and not their own minima or saddles. HSE06's rVV10 has our DFT code's own fitted damping. RPBE has no dispersion. Each value under energies includes the change that r²SCAN+rVV10 gave on a Γ-centred 3×3 k-mesh. The periodic cell is neutral, with one guest, and the sheet free-standing, with no substrate, metal film or field. Energies are static, with no zero-point or thermal terms, and with collinear spin and no spin–orbit coupling.", "search": "The learned potential PET-MAD-S 1.6 proposed the structures: it dropped the atom on up to ten spots of each face (or of one, where they're alike) and put it at 16 random places in the sheet, all within 2.6 Å of the defect's middle, and relaxed 5 ways through, of which 1 had its minima relaxed in DFT. The minima and tops given here were then relaxed in r²SCAN+rVV10, with every atom free and the cell fixed, the tops by a climbing elastic band. The atom was also dropped into the widest channel in r²SCAN+rVV10 itself. The path is the lowest over all those hops, which may be joined through copies by symmetry. Hops that looked far lower than the highest weren't climbed. No path was tried on which the atom stays behind in place of one of the sheet's, so a lower route may exist. The landings and the path were chosen on the coarser k-mesh. In choosing the deepest minimum, one more within 0.15 eV of the lowest was also compared on the finer one.", "lab_check": "The barriers are unchecked, as we found no measured one for a metal's passage through a known opening. Against related measurements, mostly on supported sheets or bulk crystals, r²SCAN+rVV10 missed two of our marks. Taking a top under the free atom's energy plus 0.3 eV as passable, it gave 4 of 5 reported outcomes (3 of them inferred with DFT's help), but not the only one that was blocked, Au at bilayer silica. For K on graphene it gave a binding 46% (0.46 eV) stronger, and a height just over 7% lower, than those on graphite, against marks of 25% and 7%. It met our marks on 6 bond lengths in graphene's holes (1.2% off on average; 4 are EXAFS fits of N-doped carbon powders) and on adatoms' sites and magnetism (5 of 6 right, but not Co's site).", "known_errors": "The search can miss a lower path or minimum. A second one, with other random starts and twice the effort, moved 5 of 58 random cases' barriers by over 0.1 eV: one down by 0.4 eV (53%), and four up by 8 to 14%. Another learned potential led DFT to a barrier over 0.1 eV lower in 2 of 27 (by 4 to 5%), and to such a deeper minimum in 1 of 28 (by 7% of its binding). Cells about twice as large moved 10 barriers by 0.05 eV on average (1.5% of their mean, but 45% of the smallest), and their binding energies by up to 7%, though the cases that depend most on the k-mesh weren't among them. In 4 cases VASP, on the same structures, differed by up to 0.02 eV in the barrier (at most 8%) and up to 0.13 eV in the binding energy (29% of that one).", "definitions": "A minimum counts if the guest has pulled none of the sheet's atoms from its place and lies within 3.4 Å of the defect's axis, or else only where no other was found. A landing is the lowest such one that an atom dropped from that side relaxed into, which can lie within the sheet, or at which the proposed paths stopped at over 2.3 Å from the middle on that side, if the way from there has the same top. A barrier is the path's top over that landing, so it leaves out the energy to get away again afterwards. The binding energy is the free atom's and the empty sheet's, less that of the deepest minimum that counts, which needn't lie on the path. A height is over the sheet's middle plane, as that lies about the atom. The solid metal is fcc Pt.", "empty_sheet": {"cell": "Te42Mo20", "unstrained_lattice_constant_A": 3.54, "faces_are_alike": true, "widest_straight_channel_radius_to_the_nuclei_A": 2.06, "cell_moment_muB": {"r²SCAN+rVV10": 4.0, "HSE06+rVV10": 4.0, "rev-vdW-DF2": 4.0, "RPBE": 4.0}, "highest_filled_and_lowest_empty_level_from_the_upper_vacuum_eV": {"r²SCAN+rVV10": [-4.87, -4.43], "HSE06+rVV10": [-5.09, -4.28]}, "about": "This is the lowest form that was found from starts near the plain cut. One whose atoms have hopped to other sites could be lower.", "largest_move_as_the_opening_relaxed_A": 0.32}, "free_atom_moment_muB": {"r²SCAN+rVV10": 2.0, "HSE06+rVV10": 2.0, "rev-vdW-DF2": 2.0, "RPBE": 2.0}, "outcome": "From above the atom relaxes as far as it does from below, so no barrier was found on the way in. What holds it back is the depth of its minimum. Another drop stopped further out, at a height of 2.3 Å and 3.1 eV higher in r²SCAN+rVV10, and the hop in from there wasn't climbed. In r²SCAN+rVV10 the opening holds the atom 4.3 eV more tightly than the perfect sheet does, so getting away costs more than passing.", "energies": {"barrier_from_above_eV": {"r²SCAN+rVV10": 0.0}, "binding_energy_eV": {"r²SCAN+rVV10": 7.98, "HSE06+rVV10": 8.22, "rev-vdW-DF2": 7.61, "RPBE": 6.46}, "deepest_minimum_over_the_solid_metal_eV": {"r²SCAN+rVV10": -1.87}, "deepest_minimum_over_an_adatom_on_the_perfect_sheet_eV": {"r²SCAN+rVV10": -4.35, "HSE06+rVV10": -4.72, "rev-vdW-DF2": -4.09, "RPBE": -3.82}}, "agreement": {"binding_energy": "The 4 functionals span 1.76 eV (22% of r²SCAN+rVV10's value), and agree on the sign."}, "landing_from_above": {"height_A": 0.0, "nearest_neighbours_A": {"Te": [2.66, 2.66, 2.66, 2.66, 2.77, 2.77]}, "guest_hirshfeld_moment_muB": 0.0, "guest_bader_charge_e": -0.55, "largest_move_of_a_sheet_atom_A": 0.34, "cell_moment_muB": {"r²SCAN+rVV10": 0.0, "HSE06+rVV10": 0.0, "rev-vdW-DF2": 0.0, "RPBE": 0.0}, "highest_filled_and_lowest_empty_level_from_the_upper_vacuum_eV": {"r²SCAN+rVV10": [-4.73, -4.19], "HSE06+rVV10": [-5.07, -4.08]}}, "structures": {"about": "Cartesian positions in Å, from r²SCAN+rVV10, of the guest and of 24 of the sheet's atoms about its way.", "cell": [[15.928, 3.065, 0.0], [-10.619, 12.261, 0.0], [0.0, 0.0, 18.0]], "empty": ["Te 1.80 -1.00 1.67", "Te 1.80 -1.00 -1.67", "Mo -1.86 3.22 0.00", "Te 0.00 1.91 1.51", "Te 0.00 1.90 -1.51", "Te -1.76 5.14 1.86", "Te -1.76 5.14 -1.86", "Mo 3.71 -0.03 0.00", "Mo 1.85 3.23 0.00", "Te 3.54 2.03 1.79", "Te 3.54 2.03 -1.79", "Te -3.57 -4.09 1.83", "Te -3.57 -4.09 -1.83", "Te -5.37 -1.05 1.85", "Te -5.37 -1.05 -1.85", "Mo -1.83 -3.14 0.00", "Te 0.00 -4.06 1.80", "Te 0.00 -4.06 -1.80", "Mo -3.72 -0.03 0.00", "Te -1.80 -1.00 1.67", "Te -1.80 -1.00 -1.67", "Te -3.55 2.03 1.79", "Te -3.55 2.03 -1.79", "Mo 1.83 -3.14 0.00"], "landing_from_above": ["Pt -0.29 0.17 0.00", "Te 1.68 -0.96 1.58", "Te 1.68 -0.96 -1.58", "Mo -1.78 3.14 0.00", "Te 0.07 2.15 1.73", "Te 0.07 2.15 -1.73", "Te -1.77 5.13 1.82", "Te -1.77 5.13 -1.82", "Mo 3.72 -0.01 0.00", "Mo 1.87 3.29 0.00", "Te 3.56 2.06 1.78", "Te 3.56 2.06 -1.78", "Te -3.62 -4.14 1.88", "Te -3.62 -4.14 -1.88", "Te -5.34 -1.05 1.82", "Te -5.34 -1.05 -1.82", "Mo -1.92 -3.27 0.00", "Te 0.00 -4.09 1.78", "Te 0.00 -4.09 -1.78", "Mo -3.62 -0.03 0.00", "Te -1.83 -1.14 1.73", "Te -1.83 -1.14 -1.73", "Te -3.52 2.03 1.79", "Te -3.52 2.03 -1.79", "Mo 1.89 -3.21 0.00"]}, "run_times": ["relaxation with r²SCAN+rVV10 in our DFT code (3 atoms): 9 s on 8 vCPUs (AMD EPYC).", "starting structures, relaxed by the learned potential PET-MAD-S 1.6 (62 atoms): 40 s on 4 vCPUs (AMD EPYC).", "r²SCAN+rVV10 relaxations in our DFT code, with searches for lower electronic states, 26 runs (62 to 63 atoms): 270 to 1,459 s each on 16 vCPUs (AMD EPYC).", "a search for resting places and paths, by the learned potential PET-MAD-S 1.6 (63 atoms): 147 s on 8 vCPUs (Intel Xeon).", "single points in our DFT code, with searches for lower electronic states, by r²SCAN+rVV10, rev-vdW-DF2, RPBE, 4 runs (1 to 63 atoms): 229 to 2,961 s each on 16 vCPUs (AMD EPYC, Intel Xeon 6975P-C).", "HSE06+rVV10 single point in our DFT code, started from r²SCAN+rVV10's, with searches for lower electronic states, 3 runs (1 to 63 atoms): 45 to 113 s each on one H200.", "r²SCAN+rVV10 relaxation of the solid metal in our DFT code (1 atoms): 10 s on 8 vCPUs (AMD EPYC)."]}